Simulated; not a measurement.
{"material": "amorphous SiO₂/largely crystalline HfO₂ with an oxide layer of Nd", "family": "dipole layers between amorphous silica and largely crystalline hafnia", "design": {"dopant": "Nd", "codopant": null, "share": 50}, "added_cations_1e14_per_cm2": {"Nd": 7.26}, "method": "Learned potentials made this structure. NEP89 quenched the two films, and PET-MAD relaxed them, and then, with every mass set to 25 u, melted the middle of the stack at 5000 K, held it at 3200 K for 4.5 ps, cooled it to 1400 K in 9 ps and then to 100 K, and relaxed it. r²SCAN in our DFT code at 500 eV (PAW, Γ point, dipole correction) then relaxed it for up to 12 steps, towards 0.12 eV/Å. Atoms tagged 0 stayed where the potentials put them, and those tagged 2 moved as one body. The undoped stacks' and crystalline oxides' values were calculated beforehand in our DFT code, with the same PAW files. A threshold shift is the vacuum step of a blank, which is the same stack with a layer of HfO₂, less this stack's. The learned potential is poor for open 4f shells, so it melted La in place of Nd, and only the DFT relaxation tells the two apart. There Nd is trivalent, with its 4f electrons held in the core, so their levels are left out of the gap.", "check_against_measurements": "This method missed its check: for six elements, differences between mean shifts were 0.32 V off, where 0.25 was allowed and predicting no change gives 0.44. That supports a large change's direction, and not its size. The other quantities are unchecked. No measured shift was compared for Nd.", "limits": "There is no silicon channel, gate metal or fixed charge, and the layer was put at the interface by hand. The potentials have no explicit long-range electrostatics. PET-MAD's energies favour large dipoles more than r²SCAN's do, so it probably exaggerates differences between layers. The slab's free faces can set its gap. The melt's height is fixed by an assumed volume for each oxide, which the added thickness mostly repeats.", "note": "This is one small glass. Its step scatters from glass to glass by 0.6 to 1.2 V, depending on the layer, so only the mean of many is a prediction. A state's shares are as our DFT code divides it among the atoms, and another division would give other shares.", "caution": "Some of these results are doubtful; see the notes after them.", "zero_of_the_shifts": "The blank only adds HfO₂ to HfO₂, which should shift nothing, yet its vacuum step lies 0.26 ± 0.05 V from that of the stack with no layer, for an unknown cause. So the zero of these shifts is unsure by about that much, and those from the blank were mostly more negative than the measured ones.", "threshold_shift_of_all_cells_V": {"mean": -0.508, "standard_error": 0.069, "cells": 127, "mean_from_the_stack_with_no_layer": -0.242}, "r2SCAN": {"vacuum_step_hafnia_less_silica_eV": -2.345, "slab_gap_eV": 3.747, "highest_filled_state_shares": {"O": 0.94, "Si": 0.03, "Hf": 0.0, "Nd": 0.03}, "lowest_empty_state_shares": {"O": 0.4, "Si": 0.0, "Hf": 0.59, "Nd": 0.01}, "threshold_shift_V": 0.342, "largest_force_left_eV_per_angstrom": 0.117, "dopants": {"Nd": {"effective_coordination_number": 6.06, "oxygen_bond_angstrom": 2.433, "share_of_its_oxygens_on_Si": 0.66, "share_of_its_oxygens_on_Hf": 0.44}}, "Si_O_Si_bridges": 37, "oxygens_on_one_Si": 22, "O_O_bonds": 0}, "structure_from_the_learned_potentials": {"cell_angstrom": [10.5, 10.5, 30.0], "elements": "O O Si O Si Si Si O O O O Si O O O O O O O Si O Si O Si O Si Si O O Si O Si O O O O O Si O O Si O Si Si O O Si O O O O Si Si O O O Si O Si O O O O O O O O Si O Si Si O Hf O O Hf O Hf O O Hf O Hf O O O O O Hf Hf O O Hf O O O O Hf O O Hf O O O O O O O Hf Hf O O O O Hf O Hf O Hf Hf O O Hf Hf Hf O O Hf O O Hf O Hf O O O O Hf O Hf O O O O Nd Nd O Nd O O O Nd Nd O Nd Nd O O O Nd O O O O", "tags": "01110001101101101001010101101101101111000100010111111011000110001001110122111111122221211221121121211211112212212122222112221121222221112211212111111111111111111111", "positions_angstrom": [[1.367, 3.552, 9.157], [0.807, 5.553, 10.683], [6.879, 4.841, 9.701], [6.77, 2.332, 13.058], [2.68, 0.043, 7.362], [1.785, 3.06, 7.661], [7.221, 2.867, 6.046], [0.397, 8.299, 16.219], [8.92, 9.146, 11.093], [1.906, 1.447, 7.594], [4.576, 9.704, 13.341], [4.857, 8.738, 12.071], [5.672, 4.278, 8.749], [0.724, 8.047, 11.732], [6.038, 5.842, 10.679], [3.459, 10.0, 8.708], [5.98, 9.926, 17.612], [0.466, 3.497, 6.736], [2.461, 7.602, 8.688], [6.44, 8.336, 17.408], [6.526, 1.433, 5.645], [0.891, 2.424, 17.303], [8.234, 2.994, 7.398], [7.544, 9.898, 10.697], [9.153, 5.465, 6.668], [4.668, 5.667, 11.527], [8.803, 6.342, 13.857], [6.089, 9.77, 6.879], [6.353, 9.147, 11.529], [6.811, 2.268, 11.392], [8.081, 5.749, 8.986], [0.031, 9.297, 10.991], [3.447, 3.784, 14.912], [5.876, 3.805, 6.259], [8.024, 8.166, 17.716], [8.975, 7.872, 14.438], [7.437, 3.606, 10.639], [1.951, 4.4, 10.501], [10.291, 7.312, 7.981], [7.688, 7.738, 7.456], [4.943, 3.433, 7.569], [0.269, 9.98, 14.226], [8.811, 6.591, 7.789], [9.366, 3.856, 6.516], [3.839, 0.305, 6.214], [3.803, 8.707, 10.832], [5.399, 0.698, 6.611], [3.408, 5.276, 10.525], [10.009, 2.066, 13.429], [4.722, 4.632, 12.747], [0.553, 0.848, 17.658], [0.538, 6.464, 12.008], [9.838, 9.028, 15.216], [5.242, 8.067, 8.669], [7.726, 0.955, 11.062], [1.979, 1.245, 13.692], [3.756, 8.474, 9.24], [8.5, 3.417, 5.126], [6.584, 8.789, 8.046], [2.073, 3.391, 11.763], [0.583, 3.309, 18.683], [1.533, 9.385, 7.065], [3.312, 3.668, 7.359], [7.314, 9.8, 9.095], [5.285, 2.024, 10.957], [0.505, 9.265, 9.458], [5.182, 1.82, 7.801], [0.479, 0.812, 13.204], [8.72, 10.023, 15.831], [3.886, 2.777, 16.11], [1.046, 8.33, 8.244], [0.483, 0.174, 11.715], [8.382, 9.505, 23.339], [4.884, 0.44, 24.867], [4.884, 3.984, 21.269], [3.136, 7.662, 20.88], [4.644, 9.177, 21.044], [6.971, 3.127, 17.643], [3.042, 0.978, 19.678], [7.367, 1.796, 16.202], [9.988, 2.815, 20.478], [10.129, 5.373, 23.058], [1.377, 4.254, 23.343], [3.132, 0.117, 23.055], [3.13, 5.364, 23.049], [3.3, 4.126, 19.27], [10.132, 0.122, 23.047], [1.224, 5.748, 17.366], [2.437, 7.334, 17.064], [6.631, 6.84, 24.44], [1.379, 0.439, 24.868], [2.521, 2.369, 16.954], [4.74, 5.558, 18.849], [1.377, 2.881, 24.818], [10.487, 0.961, 20.323], [10.076, 5.947, 19.474], [4.876, 2.882, 24.822], [6.56, 2.989, 20.68], [3.129, 2.838, 22.861], [10.298, 8.912, 19.188], [5.113, 0.207, 19.608], [8.378, 5.693, 24.874], [1.38, 3.712, 21.078], [5.795, 7.476, 18.662], [2.555, 9.208, 17.955], [1.586, 9.129, 21.062], [10.13, 8.096, 22.861], [6.63, 8.094, 22.857], [6.465, 7.946, 20.664], [10.131, 6.843, 24.446], [4.881, 5.691, 24.863], [5.065, 1.482, 21.172], [10.132, 2.846, 22.86], [6.942, 9.825, 20.079], [3.131, 6.838, 24.436], [3.131, 8.09, 22.853], [10.132, 1.589, 24.442], [6.632, 0.121, 23.05], [6.632, 1.587, 24.445], [3.342, 2.717, 20.772], [5.068, 3.512, 16.933], [8.382, 0.439, 24.867], [1.38, 9.504, 23.339], [3.131, 1.587, 24.446], [1.466, 5.172, 19.378], [6.089, 8.052, 15.862], [8.38, 8.134, 24.813], [1.37, 10.287, 19.298], [4.88, 8.132, 24.811], [8.383, 2.881, 24.815], [4.88, 4.249, 23.343], [6.632, 5.369, 23.052], [8.381, 4.256, 23.345], [4.871, 6.578, 20.766], [2.885, 6.746, 19.074], [8.362, 3.805, 21.287], [1.383, 8.133, 24.812], [4.882, 9.503, 23.339], [8.322, 7.493, 20.971], [10.258, 7.582, 20.682], [1.383, 5.692, 24.869], [1.481, 6.457, 21.103], [6.626, 2.842, 22.864], [4.144, 6.121, 17.007], [4.036, 2.33, 12.735], [6.421, 10.454, 15.059], [5.924, 1.877, 18.955], [1.213, 3.955, 14.093], [9.73, 5.355, 14.794], [0.078, 2.992, 16.063], [7.89, 4.566, 16.695], [2.593, 10.114, 15.369], [4.972, 6.119, 14.754], [8.369, 2.403, 19.159], [9.4, 6.255, 17.132], [8.315, 3.311, 14.594], [3.141, 7.943, 15.327], [1.501, 5.988, 13.19], [9.442, 6.237, 12.369], [8.636, 10.476, 18.261], [7.312, 5.76, 14.011], [4.389, 1.351, 15.421], [4.722, 7.114, 12.453], [6.412, 4.487, 19.207]]}, "structure_after_r2SCAN": {"cell_angstrom": [10.5, 10.5, 30.0], "elements": "O O Si O Si Si Si O O O O Si O O O O O O O Si O Si O Si O Si Si O O Si O Si O O O O O Si O O Si O Si Si O O Si O O O O Si Si O O O Si O Si O O O O O O O O Si O Si Si O Hf O O Hf O Hf O O Hf O Hf O O O O O Hf Hf O O Hf O O O O Hf O O Hf O O O O O O O Hf Hf O O O O Hf O Hf O Hf Hf O O Hf Hf Hf O O Hf O O Hf O Hf O O O O Hf O Hf O O O O Nd Nd O Nd O O O Nd Nd O Nd Nd O O O Nd O O O O", "tags": "01110001101101101001010101101101101111000100010111111011000110001001110122111111122221211221121121211211112212212122222112221121222221112211212111111111111111111111", "positions_angstrom": [[1.367, 3.552, 9.157], [0.822, 5.573, 10.613], [6.893, 4.822, 9.687], [6.576, 2.27, 12.978], [2.68, 0.043, 7.362], [1.785, 3.06, 7.661], [7.221, 2.867, 6.046], [0.297, 8.031, 15.955], [8.868, 9.088, 11.088], [1.906, 1.447, 7.594], [4.466, 9.603, 13.331], [4.816, 8.664, 12.049], [5.672, 4.278, 8.749], [0.661, 8.004, 11.753], [6.048, 5.836, 10.648], [3.459, 10.0, 8.708], [5.786, 9.583, 17.242], [0.466, 3.497, 6.736], [2.461, 7.602, 8.688], [6.256, 7.987, 17.103], [6.526, 1.433, 5.645], [0.669, 2.079, 17.029], [8.234, 2.994, 7.398], [7.508, 9.869, 10.698], [9.153, 5.465, 6.668], [4.652, 5.607, 11.429], [8.677, 6.169, 13.657], [6.089, 9.77, 6.879], [6.315, 9.129, 11.567], [6.701, 2.224, 11.319], [8.081, 5.749, 8.986], [-0.021, 9.237, 10.97], [3.341, 3.549, 14.73], [5.876, 3.805, 6.259], [7.814, 7.803, 17.524], [8.866, 7.705, 14.236], [7.396, 3.56, 10.618], [1.942, 4.403, 10.471], [10.291, 7.312, 7.981], [7.688, 7.738, 7.456], [4.943, 3.433, 7.569], [0.144, 9.925, 14.149], [8.811, 6.591, 7.789], [9.366, 3.856, 6.516], [3.839, 0.305, 6.214], [3.762, 8.712, 10.829], [5.399, 0.698, 6.611], [3.398, 5.255, 10.43], [9.94, 2.053, 13.268], [4.662, 4.532, 12.612], [0.391, 0.488, 17.351], [0.471, 6.404, 11.964], [9.724, 8.851, 15.041], [5.242, 8.067, 8.669], [7.665, 0.923, 11.067], [1.901, 1.172, 13.593], [3.756, 8.474, 9.24], [8.5, 3.417, 5.126], [6.584, 8.789, 8.046], [2.047, 3.401, 11.748], [0.334, 2.909, 18.44], [1.533, 9.385, 7.065], [3.312, 3.668, 7.359], [7.314, 9.8, 9.095], [5.198, 1.98, 10.824], [0.505, 9.265, 9.458], [5.182, 1.82, 7.801], [0.389, 0.768, 13.128], [8.57, 9.751, 15.741], [3.704, 2.541, 15.953], [1.046, 8.33, 8.244], [0.408, 0.137, 11.648], [8.157, 8.84, 23.043], [4.659, -0.225, 24.57], [4.638, 3.458, 21.0], [2.958, 7.118, 20.559], [4.448, 8.662, 20.74], [6.835, 2.815, 17.415], [2.745, 0.57, 19.404], [7.166, 1.626, 15.87], [9.773, 2.29, 20.204], [9.904, 4.708, 22.761], [1.152, 3.588, 23.047], [2.907, -0.548, 22.758], [2.905, 4.699, 22.752], [3.026, 3.775, 19.021], [9.907, -0.543, 22.75], [0.982, 5.427, 17.052], [2.224, 7.053, 16.706], [6.407, 6.175, 24.143], [1.155, -0.226, 24.571], [2.302, 2.139, 16.725], [4.503, 5.086, 18.43], [1.152, 2.216, 24.521], [10.157, 0.42, 19.941], [9.781, 5.614, 19.17], [4.652, 2.217, 24.525], [6.301, 2.486, 20.372], [2.904, 2.173, 22.565], [10.178, 8.436, 18.747], [4.827, -0.197, 19.23], [8.154, 5.027, 24.577], [1.138, 3.163, 20.833], [5.555, 7.09, 18.304], [2.481, 8.923, 17.602], [1.35, 8.608, 20.726], [9.905, 7.43, 22.564], [6.406, 7.428, 22.56], [6.234, 7.566, 20.301], [9.906, 6.178, 24.149], [4.656, 5.026, 24.566], [4.813, 0.989, 20.822], [9.907, 2.181, 22.563], [6.614, 9.448, 19.677], [2.907, 6.172, 24.14], [2.906, 7.425, 22.556], [9.907, 0.924, 24.145], [6.408, -0.544, 22.753], [6.407, 0.922, 24.148], [3.067, 2.283, 20.466], [4.826, 3.302, 16.866], [8.157, -0.226, 24.571], [1.156, 8.839, 23.042], [2.906, 0.922, 24.149], [1.195, 4.8, 19.009], [6.003, 7.734, 15.541], [8.155, 7.469, 24.516], [1.173, 9.84, 18.917], [4.655, 7.467, 24.514], [8.158, 2.216, 24.518], [4.655, 3.584, 23.046], [6.407, 4.703, 22.755], [8.156, 3.591, 23.048], [4.688, 6.096, 20.408], [2.659, 6.378, 18.71], [8.138, 3.233, 20.996], [1.158, 7.468, 24.515], [4.657, 8.838, 23.042], [8.182, 7.682, 20.78], [10.077, 7.224, 20.354], [1.158, 5.026, 24.572], [1.266, 5.959, 20.755], [6.401, 2.177, 22.568], [3.877, 5.772, 16.645], [3.946, 2.281, 12.621], [6.276, 10.245, 14.938], [5.667, 1.473, 18.609], [1.091, 3.805, 13.991], [9.59, 5.154, 14.6], [-0.144, 2.727, 15.835], [7.694, 4.332, 16.526], [2.556, 9.875, 15.055], [4.845, 5.923, 14.538], [8.147, 1.934, 18.83], [9.221, 6.021, 16.848], [8.182, 3.173, 14.424], [3.045, 7.685, 15.043], [1.368, 5.879, 13.173], [9.357, 6.126, 12.19], [8.458, 10.047, 18.117], [7.204, 5.553, 13.82], [4.254, 1.114, 15.323], [4.676, 7.04, 12.38], [6.192, 4.072, 19.008]]}, "notes_on_the_results": {"known_limit": "Where our DFT code holds a lanthanide's 4f shell in the core, it uses pslibrary's PAW files with an added f projector. That projector was set by agreement with VASP, so a repeat in VASP isn't wholly independent. "}, "run_times": ["melt and quench of 2 cells with the learned potential PET-MAD, 64 runs (164 atoms): 2,869 to 5,592 s each on 4 vCPUs (AMD EPYC, Intel Xeon).", "r²SCAN relaxation in our DFT code, 127 runs (164 atoms): 146 to 1,504 s each on 16 vCPUs (AMD EPYC, Intel Xeon).", "HSE06 single point in our DFT code, 4 runs (164 atoms): 504 to 680 s each on 16 vCPUs (AMD EPYC, Intel Xeon)."]}